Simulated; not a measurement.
{"formula": "Cd2Ta2O7", "space_group": "Fd-3m", "property": "lattice thermal conductivity", "of": {"temperature_K": 300}, "method": {"name": "the phonons' Boltzmann equation with three-phonon, four-phonon and isotope scattering, and wave-like tunnelling between branches, on forces from r²SCAN", "program": "The DFT code, phono3py 4.13 and FourPhonon 1.3, with our own scripts for the force constants", "known_error": "In our test of r²SCAN near 300 K on 7 crystals with such strongly damped phonons, it was typically a factor of 1.4 from the measured value, and mostly too low."}, "notes": ["The conductivity is a mean over directions, for the perfect lattice as it is at 0 K, whether or not that survives to this temperature.", "The force constants were fitted to the forces in 32 randomly displaced supercells, with Born charges found by perturbation theory with r²SCAN.", "The strongest bonds set the cubic forces' share, which says little of a loosely held atom.", "The carriers' medians are weighted by the heat that each mode carries, and that of the free path needn't be the product of the other two. These medians follow whichever modes still carry the heat, so more scattering can raise them.", "Branches are counted from the lowest at each wavevector.", "The phonons' mesh has 343 wavevectors, and a listed mode's share of the heat is that of all its equivalent wavevectors together. The modes nearest Γ also stand for the longer waves that the mesh misses, so their shares, and those of the lowest frequencies, depend on the mesh. The four-phonon rates are sampled at random, so the lifetime and share of a mode that is scattered mostly that way can be far off.", "Tunnelling between branches is in the conductivity, and is left out of the shares of the heat and of the medians.", "An element's sites are numbered in the order in which the structure lists them.", "Wavevectors q are in the reciprocal axes of the conventional cell.", "The values leave out spin–orbit coupling.", "The remaining notes are on the crystal's structure and ground state.", "The gap in r²SCAN is typically 20 to 30% too narrow, by our tests."], "caution": "Some of these results are doubtful; see the notes after them.", "structure": {"origin_choice": 2, "cell": {"a": 10.391}, "sites": [["Cd", "16c", 0, 0, 0], ["Ta", "16d", 0.5, 0.5, 0.5], ["O", "8a", 0.125, 0.125, 0.125], ["O", "48f", 0.4321, 0.125, 0.125]], "relaxed_in": "r²SCAN", "starting_structure": "a measured one from the Crystallography Open Database"}, "values": {"conductivity_W_per_m_K": 2.1, "isotopically_pure_conductivity_W_per_m_K": 2.1, "conductivity_in_100_nm_grains_W_per_m_K": 2.0, "frequency_below_which_heat_is_carried_in_100_nm_grains_cm-1": {"50%": 103, "90%": 356}, "percent_of_heat_by_the_lowest_three_branches_in_100_nm_grains": 31, "lattice_thermal_diffusivity_mm2_per_s": 0.79, "isochoric_heat_capacity_MJ_per_m3_K": 2.6, "heat_carriers": {"median_free_path_nm": 2.4, "median_speed_km_per_s": 2.1, "median_lifetime_ps": 1.3, "percent_of_heat_capacity_that_carries_half_the_heat": 5.1}, "frequency_below_which_heat_is_carried_cm-1": {"50%": 101, "90%": 347}, "percent_of_heat_by_frequency_cm-1": {"0 to 50": 28, "50 to 100": 21, "100 to 150": 20, "150 to 200": 9, "200 to 250": 5, "250 to 300": 5, "300 to 350": 3, "350 to 400": 3, "400 to 450": 3, "over 450": 4}, "percent_of_heat_by_branch": {"1": 14, "2": 15, "3": 7, "4": 1, "5": 0, "6": 0, "7 to 66": 63}, "modes_that_carry_the_most_heat": [{"branch": 2, "at": "q = (1/7, 1/7, 1/7)", "equivalent_wavevectors": 8, "frequency_cm-1": 24, "speed_km_per_s": 2.4, "lifetime_ps": 18, "percent_of_heat": 5.8}, {"branch": 1, "at": "q = (1/7, 1/7, 1/7)", "equivalent_wavevectors": 8, "frequency_cm-1": 24, "speed_km_per_s": 2.4, "lifetime_ps": 18, "percent_of_heat": 5.8}, {"branch": 3, "at": "q = (1/7, 1/7, 1/7)", "equivalent_wavevectors": 8, "frequency_cm-1": 46, "speed_km_per_s": 5.1, "lifetime_ps": 3.4, "percent_of_heat": 4.4}, {"branch": 2, "at": "q = (2/7, 0, 0)", "equivalent_wavevectors": 6, "frequency_cm-1": 28, "speed_km_per_s": 2.4, "lifetime_ps": 9.8, "percent_of_heat": 2.0}, {"branch": 1, "at": "q = (2/7, 0, 0)", "equivalent_wavevectors": 6, "frequency_cm-1": 28, "speed_km_per_s": 2.4, "lifetime_ps": 9.8, "percent_of_heat": 2.0}, {"branch": 3, "at": "q = (2/7, 0, 0)", "equivalent_wavevectors": 6, "frequency_cm-1": 51, "speed_km_per_s": 4.7, "lifetime_ps": 2.3, "percent_of_heat": 1.9}, {"branch": 2, "at": "q = (2/7, 2/7, 0)", "equivalent_wavevectors": 12, "frequency_cm-1": 39, "speed_km_per_s": 2.3, "lifetime_ps": 4.6, "percent_of_heat": 1.5}, {"branch": 13, "at": "q = (5/7, 1/7, 1/7)", "equivalent_wavevectors": 24, "frequency_cm-1": 103, "speed_km_per_s": 3.2, "lifetime_ps": 1.5, "percent_of_heat": 1.4}], "heat_capacity_weighted_anharmonic_linewidth_percent_of_frequency": 6.0, "cubic_forces_at_classical_thermal_displacements_percent_of_harmonic": 15, "four_phonon_percent_of_heat_carrying_phonons_scattering": 28, "tunnelling_percent_of_conductivity": 42}, "ground_state": {"method": "r²SCAN", "program": "dft", "energy_above_hull_meV_per_atom": 0, "magnetic_order": "none"}, "notes_on_the_results": {"notes": ["The conductivity would be 32% higher without four-phonon scattering, and unchanged in the relaxation-time approximation.", "Our own correction for the longest sound waves, which phono3py's mesh samples poorly, gives 6% of the conductivity.", "The grains' walls are taken to scatter every phonon. The conductivity in grains includes 0.87 W/(m K) of tunnelling, which was calculated again with the walls' scattering added to the modes' widths.", "Tunnelling isn't calculated again for the mean values without four-phonon scattering and with one isotope of each element, but is held at 0.87 W/(m K).", "By the fitted force constants, the lowest optical mode at Γ is 48 cm⁻¹, with 57% of its kinetic energy on Cd and 42% on Ta; and the lowest mode of the waves that double the cell, at X, is 33 cm⁻¹, with 58% of its kinetic energy on Ta and 38% on O (38% on O2). Under 40 cm⁻¹ the fit can be off by tens of cm⁻¹, and can hide a weak instability. A mode can be low because its atoms are heavy, so these shares needn't show which atom is held most loosely.", "At 300 K its phonons are strongly damped. Heat then also shifts their frequencies, which is left out, and can change the value by a third or more.", "A separate calculation of its harmonic spectrum, by frozen waves, found no imaginary mode at its own wavevectors."]}, "run_times": {"this_property": ["Drawing of randomly displaced supercells: 1 s on 4 vCPUs (Intel Xeon).", "r²SCAN single point, 16 runs: from 8 s (110 atoms, 2 k-points) to 33 s (110 atoms, 2×2×2 k-mesh) on 16 vCPUs, summing to 4.5 min.", "r²SCAN single point, 20 runs: from 13 s (66 atoms, 4 k-points) to 84 s (110 atoms, 4 k-points) on 4 vCPUs, summing to 12 min.", "r²SCAN DFPT permittivity and Born charges with their ground state (22 atoms, 3×3×3 k-mesh, further k-points of its own for the field's response): 39 s on 4 vCPUs (Intel Xeon 6975P-C).", "phono3py and FourPhonon, phonon Boltzmann transport with three-phonon scattering and randomly sampled four-phonon processes, after a fit of force constants to given forces (22 atoms, 343 three-phonon q-points): 73 s on 16 vCPUs (Intel Xeon).", "Together these used 2.4 vCPU-hours."]}}